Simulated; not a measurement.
{"material": "amorphous SiO₂/largely crystalline HfO₂ with an oxide layer of 75% Gd and 25% In", "family": "dipole layers between amorphous silica and largely crystalline hafnia", "design": {"dopant": "Gd", "codopant": "In", "share": 25}, "added_cations_1e14_per_cm2": {"Gd": 5.44, "In": 1.81}, "method": "Learned potentials made this structure. NEP89 quenched the two films, and PET-MAD relaxed them, and then, with every mass set to 25 u, melted the middle of the stack at 5000 K, held it at 3200 K for 4.5 ps, cooled it to 1400 K in 9 ps and then to 100 K, and relaxed it. r²SCAN in VASP at 420 eV (PAW, Γ point, dipole correction) then relaxed it for up to 12 steps, towards 0.12 eV/Å. Atoms tagged 0 stayed where the potentials put them, and those tagged 2 moved as one body. A threshold shift is the vacuum step of a blank, which is the same stack with a layer of HfO₂, less this stack's. The learned potential is poor for open 4f shells, so it melted Y in place of Gd, and only the DFT relaxation tells the two apart. There Gd is trivalent, with its 4f electrons held in the core, so their levels are left out of the gap. Our DFT code has no PAW file of Eu, Gd or Yb with 4f in the core, so VASP calculated these cells. The undoped ones are our DFT code's.", "check_against_measurements": "This method missed its check: for six elements, differences between mean shifts were 0.32 V off, where 0.25 was allowed and predicting no change gives 0.44. That supports a large change's direction, and not its size. The other quantities are unchecked. Measured with Gd alone, in other stacks: about −0.35 V from a cap of unknown dose, though +0.11 V without the gate's silicon overlayer (Caraveo-Frescas et al., Applied Physics Letters, 2012). No measured shift was compared for In.", "limits": "There is no silicon channel, gate metal or fixed charge, and the layer was put at the interface by hand. The potentials have no explicit long-range electrostatics. PET-MAD's energies favour large dipoles more than r²SCAN's do, so it probably exaggerates differences between layers. The slab's free faces can set its gap. The melt's height is fixed by an assumed volume for each oxide, which the added thickness mostly repeats.", "note": "This is one small glass. Its step scatters from glass to glass by 0.6 to 1.2 V, depending on the layer, so only the mean of many is a prediction. A state's shares are of its weight inside VASP's PAW spheres, and another division would give other shares.", "zero_of_the_shifts": "The blank only adds HfO₂ to HfO₂, which should shift nothing, yet its vacuum step lies 0.26 ± 0.05 V from that of the stack with no layer, for an unknown cause. So the zero of these shifts is unsure by about that much, and those from the blank were mostly more negative than the measured ones.", "threshold_shift_of_all_cells_V": {"mean": -0.324, "standard_error": 0.075, "cells": 127, "mean_from_the_stack_with_no_layer": -0.064}, "r2SCAN": {"vacuum_step_hafnia_less_silica_eV": -1.77, "slab_gap_eV": 3.539, "highest_filled_state_shares": {"O": 0.91, "Si": 0.0, "Hf": 0.07, "Gd": 0.02, "In": 0.0}, "lowest_empty_state_shares": {"O": 0.32, "Si": 0.01, "Hf": 0.17, "Gd": 0.11, "In": 0.39}, "threshold_shift_V": 0.342, "largest_force_left_eV_per_angstrom": 0.274, "dopants": {"Gd": {"effective_coordination_number": 5.41, "oxygen_bond_angstrom": 2.327, "share_of_its_oxygens_on_Si": 0.54, "share_of_its_oxygens_on_Hf": 0.46}, "In": {"effective_coordination_number": 4.34, "oxygen_bond_angstrom": 2.116, "share_of_its_oxygens_on_Si": 0.5, "share_of_its_oxygens_on_Hf": 0.38}}, "Si_O_Si_bridges": 41, "oxygens_on_one_Si": 14, "O_O_bonds": 0}, "structure_from_the_learned_potentials": {"cell_angstrom": [10.5, 10.5, 29.0], "elements": "O Si Si Si O O O Si O O O Si Si O Si O Si Si Si O Si O O Si O O O Si Si O O O O O Si O O Si O O Si O O O O Si O O Si O O O O Si O Si O O O Si Si O O Si O O O O O O O O O O O O O O O Hf O O O Hf O O O Hf O O Hf O Hf O O O O Hf O O O Hf O O Hf O O Hf Hf Hf O O O Hf O Hf O O O O O Hf Hf Hf Hf O O O Hf Hf O O Hf O O O Hf Hf Hf O Hf O O O Gd O O O In Gd O O Gd O Gd Gd O O O In O O O Gd", "tags": "00111100000110111001000110100110001110100111110011010100111110001101111012212111111212121221211121122221122121122121221212122111122212221121222111111111111111111111", "positions_angstrom": [[3.377, 3.662, 5.77], [4.443, 4.417, 6.754], [7.055, 6.424, 9.0], [3.338, 1.068, 13.16], [5.465, 8.315, 12.658], [10.128, 8.029, 12.172], [4.053, 10.207, 8.219], [3.452, 9.07, 7.216], [10.32, 10.194, 5.584], [0.429, 7.787, 6.867], [9.6, 4.135, 7.081], [5.488, 9.77, 12.021], [4.876, 0.408, 9.417], [0.727, 4.237, 5.126], [7.719, 2.897, 12.231], [4.384, 1.905, 9.719], [0.735, 7.197, 11.293], [1.226, 7.245, 8.215], [0.24, 4.218, 8.2], [10.222, 3.856, 17.923], [5.361, 7.169, 6.698], [0.87, 9.965, 8.039], [9.397, 2.346, 5.093], [8.789, 10.274, 15.385], [0.75, 1.142, 9.939], [4.699, 8.564, 6.312], [6.3, 3.285, 11.572], [9.644, 3.925, 5.495], [10.428, 0.563, 8.714], [4.907, 0.455, 13.058], [9.04, 10.499, 9.441], [4.219, 6.012, 6.631], [7.773, 5.666, 7.726], [6.551, 6.678, 5.706], [1.526, 2.1, 10.941], [4.175, 4.432, 10.895], [10.069, 3.817, 9.612], [0.819, 9.331, 6.538], [8.367, 1.068, 16.317], [2.749, 7.837, 8.054], [1.814, 3.294, 5.973], [7.877, 7.212, 10.119], [2.209, 3.235, 10.036], [2.372, 0.211, 14.11], [5.164, 3.232, 15.565], [3.685, 3.66, 14.974], [6.019, 4.172, 6.361], [0.948, 5.666, 8.311], [7.751, 0.412, 10.334], [6.504, 0.567, 9.294], [9.992, 1.498, 7.46], [5.923, 5.782, 12.464], [1.41, 1.772, 5.562], [3.767, 3.394, 9.706], [2.364, 9.515, 6.088], [7.235, 5.285, 6.216], [3.893, 5.081, 14.254], [0.379, 5.603, 11.378], [0.792, 7.7, 9.741], [10.194, 4.173, 11.203], [5.732, 4.75, 11.219], [4.112, 3.984, 8.279], [5.928, 7.349, 8.226], [10.37, 1.303, 5.879], [6.334, 5.209, 9.808], [0.525, 2.939, 11.907], [1.483, 3.366, 7.571], [8.201, 1.625, 11.322], [4.592, 9.949, 10.699], [8.747, 4.146, 11.927], [2.134, 7.444, 12.139], [8.346, 4.826, 5.1], [1.598, 3.901, 19.638], [3.414, 5.331, 22.09], [10.413, 0.08, 22.087], [8.671, 1.344, 20.1], [6.913, 7.858, 21.9], [0.064, 1.08, 18.164], [6.773, 4.354, 18.23], [3.242, 7.879, 19.743], [3.41, 7.252, 17.84], [1.602, 1.451, 20.307], [6.826, 1.693, 18.193], [10.414, 3.857, 23.475], [1.412, 9.025, 19.581], [8.662, 2.563, 23.847], [10.229, 6.612, 18.008], [1.663, 1.193, 22.369], [6.652, 9.735, 18.865], [5.162, 7.815, 23.855], [3.414, 3.855, 23.472], [7.619, 10.139, 14.302], [5.165, 1.192, 22.369], [2.088, 10.18, 16.787], [1.691, 6.605, 20.218], [8.679, 3.888, 19.955], [3.412, 2.604, 21.886], [8.456, 0.3, 18.34], [5.177, 1.545, 20.246], [1.667, 5.003, 23.906], [3.413, 0.077, 22.084], [8.663, 6.449, 22.387], [1.663, 2.563, 23.84], [7.273, 6.902, 18.158], [8.982, 7.162, 15.944], [8.664, 10.26, 23.903], [10.414, 5.333, 22.094], [7.176, 8.022, 19.743], [10.412, 9.112, 23.482], [1.919, 0.242, 18.738], [3.385, 1.717, 18.305], [5.163, 2.562, 23.841], [10.406, 2.608, 21.888], [8.645, 5.179, 18.338], [5.164, 5.002, 23.905], [10.422, 7.664, 19.743], [10.404, 7.859, 21.9], [8.661, 7.816, 23.861], [7.091, 9.856, 11.486], [6.912, 2.606, 21.887], [3.123, 8.03, 14.619], [8.663, 1.196, 22.372], [6.806, 2.994, 19.817], [5.166, 6.444, 22.383], [6.915, 3.855, 23.475], [9.01, 9.086, 19.43], [8.417, 5.254, 16.29], [5.474, 6.19, 16.276], [5.141, 0.556, 18.396], [3.414, 9.111, 23.478], [6.915, 5.331, 22.092], [1.665, 10.258, 23.9], [10.404, 2.72, 19.649], [5.162, 10.258, 23.901], [1.661, 7.816, 23.854], [8.665, 5.004, 23.907], [5.283, 5.745, 18.136], [3.485, 3.149, 19.793], [6.914, 9.11, 23.481], [5.195, 7.069, 19.968], [1.664, 6.445, 22.383], [6.914, 0.078, 22.087], [3.411, 7.856, 21.898], [8.695, 6.595, 20.269], [1.604, 5.017, 17.672], [3.447, 2.523, 13.798], [7.458, 2.8, 13.816], [2.594, 1.193, 11.734], [3.964, 6.828, 13.16], [7.789, 7.69, 12.247], [3.654, 4.563, 18.227], [8.766, 9.14, 16.598], [6.372, 1.325, 15.136], [10.294, 10.439, 14.792], [6.594, 5.07, 14.884], [1.277, 1.321, 15.707], [7.858, 6.943, 14.319], [2.326, 3.484, 15.914], [5.055, 10.416, 16.448], [3.714, 8.78, 16.377], [5.194, 4.144, 20.202], [3.792, 9.71, 19.119], [0.213, 7.29, 15.189], [1.12, 8.693, 13.895]]}, "structure_after_r2SCAN": {"cell_angstrom": [10.5, 10.5, 29.0], "elements": "O Si Si Si O O O Si O O O Si Si O Si O Si Si Si O Si O O Si O O O Si Si O O O O O Si O O Si O O Si O O O O Si O O Si O O O O Si O Si O O O Si Si O O Si O O O O O O O O O O O O O O O Hf O O O Hf O O O Hf O O Hf O Hf O O O O Hf O O O Hf O O Hf O O Hf Hf Hf O O O Hf O Hf O O O O O Hf Hf Hf Hf O O O Hf Hf O O Hf O O O Hf Hf Hf O Hf O O O Gd O O O In Gd O O Gd O Gd Gd O O O In O O O Gd", "tags": "00111100000110111001000110100110001110100111110011010100111110001101111012212111111212121221211121122221122121122121221212122111122212221121222111111111111111111111", "positions_angstrom": [[3.377, 3.662, 5.77], [4.443, 4.417, 6.754], [7.082, 6.442, 8.995], [3.467, 1.022, 13.028], [5.608, 8.225, 12.523], [10.326, 8.031, 12.172], [4.053, 10.207, 8.219], [3.452, 9.07, 7.216], [10.32, 10.194, 5.584], [0.429, 7.787, 6.867], [9.6, 4.135, 7.081], [5.578, 9.678, 11.901], [4.917, 0.397, 9.372], [0.727, 4.237, 5.126], [7.84, 2.789, 12.116], [4.451, 1.89, 9.73], [0.854, 7.153, 11.257], [1.226, 7.245, 8.215], [0.24, 4.218, 8.2], [10.562, 3.43, 17.631], [5.361, 7.169, 6.698], [0.87, 9.965, 8.039], [9.397, 2.346, 5.093], [9.027, 9.968, 15.158], [0.692, 1.163, 9.953], [4.699, 8.564, 6.312], [6.394, 3.203, 11.533], [9.644, 3.925, 5.495], [10.428, 0.563, 8.714], [5.027, 0.368, 12.94], [9.059, 10.392, 9.343], [4.219, 6.012, 6.631], [7.773, 5.666, 7.726], [6.551, 6.678, 5.706], [1.561, 2.044, 10.948], [4.266, 4.398, 10.889], [10.11, 3.796, 9.618], [0.819, 9.331, 6.538], [8.583, 0.739, 16.099], [2.749, 7.837, 8.054], [1.814, 3.294, 5.973], [7.906, 7.223, 10.112], [2.265, 3.18, 10.056], [2.614, 0.237, 14.123], [5.33, 2.937, 15.319], [3.889, 3.48, 14.734], [6.019, 4.172, 6.361], [0.948, 5.666, 8.311], [7.79, 0.374, 10.203], [6.536, 0.55, 9.182], [9.992, 1.498, 7.46], [6.065, 5.672, 12.426], [1.41, 1.772, 5.562], [3.81, 3.37, 9.706], [2.364, 9.515, 6.088], [7.235, 5.285, 6.216], [4.101, 4.969, 14.199], [0.424, 5.583, 11.373], [0.805, 7.7, 9.729], [10.262, 4.149, 11.204], [5.843, 4.671, 11.168], [4.112, 3.984, 8.279], [5.928, 7.349, 8.226], [10.37, 1.303, 5.879], [6.398, 5.18, 9.768], [0.6, 2.926, 11.924], [1.483, 3.366, 7.571], [8.323, 1.61, 11.114], [4.656, 9.883, 10.612], [8.804, 4.103, 11.911], [2.315, 7.315, 11.998], [8.346, 4.826, 5.1], [1.914, 3.472, 19.383], [3.725, 4.91, 21.801], [10.724, -0.341, 21.798], [8.95, 0.93, 19.833], [7.224, 7.438, 21.611], [0.357, 0.692, 17.934], [7.117, 3.926, 17.965], [3.511, 7.442, 19.49], [3.527, 6.782, 17.615], [1.908, 1.032, 20.037], [7.08, 1.282, 17.94], [10.725, 3.436, 23.187], [1.728, 8.61, 19.403], [8.973, 2.143, 23.558], [10.51, 6.233, 17.768], [1.974, 0.773, 22.081], [6.953, 9.319, 18.628], [5.474, 7.395, 23.566], [3.725, 3.435, 23.184], [7.896, 9.761, 14.043], [5.476, 0.772, 22.081], [2.255, 9.76, 16.573], [1.97, 6.173, 19.948], [9.009, 3.459, 19.662], [3.723, 2.184, 21.597], [8.718, -0.115, 18.086], [5.469, 1.123, 19.989], [1.978, 4.583, 23.618], [3.724, -0.343, 21.795], [8.974, 6.028, 22.098], [1.974, 2.142, 23.552], [7.649, 6.489, 17.91], [9.286, 6.841, 15.8], [8.975, 9.839, 23.615], [10.725, 4.912, 21.805], [7.504, 7.601, 19.47], [10.724, 8.692, 23.193], [2.218, -0.211, 18.492], [3.667, 1.268, 18.053], [5.475, 2.141, 23.553], [10.717, 2.188, 21.6], [8.988, 4.745, 18.036], [5.475, 4.582, 23.616], [10.717, 7.27, 19.494], [10.716, 7.439, 21.612], [8.972, 7.396, 23.573], [7.155, 9.875, 11.38], [7.223, 2.186, 21.598], [3.44, 7.897, 14.405], [8.974, 0.776, 22.083], [7.139, 2.568, 19.546], [5.477, 6.024, 22.094], [7.226, 3.435, 23.186], [9.31, 8.672, 19.152], [8.747, 4.907, 16.032], [5.743, 5.876, 16.19], [5.434, 0.121, 18.176], [3.725, 8.691, 23.19], [7.227, 4.911, 21.803], [1.976, 9.838, 23.612], [10.73, 2.311, 19.378], [5.474, 9.838, 23.613], [1.972, 7.396, 23.565], [8.976, 4.584, 23.619], [5.611, 5.268, 17.989], [3.786, 2.711, 19.519], [7.225, 8.69, 23.192], [5.497, 6.643, 19.683], [1.975, 6.025, 22.095], [7.226, -0.342, 21.798], [3.722, 7.436, 21.61], [9.016, 6.19, 20.018], [1.955, 4.726, 17.445], [3.643, 2.548, 13.415], [7.653, 2.531, 13.685], [2.583, 1.021, 11.666], [4.141, 6.638, 12.953], [8.008, 7.779, 12.283], [3.988, 4.112, 17.997], [9.035, 8.844, 16.391], [6.545, 1.043, 14.973], [10.52, 10.253, 14.621], [6.829, 4.843, 14.663], [1.373, 1.166, 15.716], [8.106, 6.725, 14.225], [2.55, 3.244, 15.683], [5.344, 10.009, 16.252], [3.974, 8.388, 16.248], [5.522, 3.712, 19.92], [4.083, 9.24, 18.803], [0.498, 7.077, 15.042], [1.421, 8.591, 13.834]]}, "run_times": ["melt and quench of 2 cells with the learned potential PET-MAD, 64 runs (164 atoms): 2,525 to 8,018 s each on 4 vCPUs (AMD EPYC, Intel Xeon).", "r²SCAN relaxation in VASP, 128 runs (164 atoms): 1,011 to 12,956 s each on 16 vCPUs (AMD EPYC, Intel Xeon).", "HSE06 single point in VASP, 4 runs (164 atoms): 1,352 to 2,880 s each on 16 vCPUs (AMD EPYC)."]}